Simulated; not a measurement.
{"formula": "Rb3TiCl6", "space_group": "C2/c", "property": "relaxed structure and formation energy", "method": {"name": "r²SCAN+U+rVV10 (U = 1.4 eV on Ti)", "program": "dft", "known_error": "On oxides and halides with a U in our tests, it missed measured formation enthalpies by 0.03 eV per atom and volumes by 2% on average. Its competing phases and elements may have used any of our builds. Put on one zero, their energies agreed within 0.13 meV per atom in nine of ten, but about one magnetic run in fifty ended in another state."}, "notes": ["A learned potential took the relaxation's first steps, and DFT finished it. No distortion of lower symmetry was looked for, except any that an order of spins or orbitals brings, so the crystal may be unstable against one.", "The hull is built from a list of measured and predicted phases of these elements, in the same method. Most of those were relaxed by a learned potential and then loosely by DFT, which in a few left the potential's cell as it was.", "The energies of the metals with a U, and of O₂, F₂ and Cl₂, each have a shift that is fitted to measured formation enthalpies.", "A label such as Rb1 counts that element's sites, in the structure's order.", "The formation energy is relative to bcc Rb, Ti's fitted energy and Cl₂'s fitted energy.", "In our tests on five chlorides and bromides, the gap in r²SCAN with a U was up to 1.5 eV too narrow.", "r²SCAN+U+rVV10 can choose the wrong magnetic order, or give one to a crystal that really has none.", "A U can give moments to a compound with one d electron that really has none, as it does the metal SrVO₃, and VO₂, whose ions really pair."], "caution": "Some of these results are doubtful; see the notes after them.", "values": {"formation_energy_eV_per_atom": -2.174, "energy_above_hull_meV_per_atom": 0, "band_gap_eV": 1.84, "gap_is_direct": false, "least_direct_gap_eV": 1.86, "density_g_per_cm3": 2.98, "volume_Å3_per_atom": 28.83, "magnetic_order": "ferromagnetic", "kind_of_order_is_decided_in_this_method": false, "net_moment_μB_per_formula_unit": 1.0, "dimensions_of_bonding": 3, "is_polar": false, "nearest_neighbours_Å": {"Ti–Cl": 2.39, "Rb–Cl": 3.16}, "neighbours": {"Rb1": "11 Cl at 3.35 to 4.02 Å", "Rb2": "8 Cl at 3.16 to 3.45 Å", "Rb3": "8 Cl at 3.16 to 3.52 Å", "Ti1 and Ti2": "6 Cl at 2.39 to 2.48 Å [TiCl₆ octahedron, angles 86 to 94°]", "Cl1, Cl2 and Cl3": "1 Ti at 2.39 to 2.48 Å and 5 Rb at 3.16 to 4.02 Å", "Cl4, Cl5 and Cl6": "1 Ti at 2.42 to 2.46 Å and 4 Rb at 3.19 to 3.67 Å"}, "shortest_distances_of_other_pairs_Å": {"Rb–Ti": 4.0}, "lowest_mixture_of_other_formulas": [{"formula": "Rb3Ti2Cl9", "space_group": "Cmc2_1", "share_of_atoms": 0.7, "formation_energy_eV_per_atom": -2.116, "structure_is_by_analogy": true}, {"formula": "RbCl", "space_group": "Pm-3m", "share_of_atoms": 0.3, "formation_energy_eV_per_atom": -2.226, "structure_is_from": "the Materials Project"}], "energy_above_that_mixture_meV_per_atom": -26}, "structure": {"cell": {"a": 25.073, "b": 7.639, "c": 12.23, "beta": 100.02}, "sites": [["Rb", "8f", 0.0508, 0.2541, 0.9311], ["Rb", "8f", 0.1543, 0.3173, 0.6463], ["Rb", "8f", 0.1616, 0.188, 0.2975], ["Ti", "4c", 0.25, 0.25, 0], ["Ti", "4e", 0, 0.215, 0.25], ["Cl", "8f", 0.0564, 0.2194, 0.429], ["Cl", "8f", 0.0555, 0.4449, 0.1823], ["Cl", "8f", 0.0565, 0.0211, 0.6905], ["Cl", "8f", 0.1743, 0.4434, 0.9215], ["Cl", "8f", 0.1815, 0.0444, 0.034], ["Cl", "8f", 0.2498, 0.1163, 0.8166]], "relaxed_in": "r²SCAN+U+rVV10 (U = 1.4 eV on Ti)", "before_relaxation": {"source": "a calculated one from the Materials Cloud three-dimensional crystals database, as copied in the data set Massive Atomic Diversity", "space_group": "C2/c", "cell": {"a": 24.844, "b": 7.678, "c": 12.289, "beta": 100.01}, "sites": [["Rb", "8f", 0.052, 0.2357, 0.9392], ["Rb", "8f", 0.1533, 0.3186, 0.6466], ["Rb", "8f", 0.1626, 0.1894, 0.3018], ["Ti", "4c", 0.25, 0.25, 0], ["Ti", "4e", 0, 0.2117, 0.25], ["Cl", "8f", 0.0564, 0.214, 0.4284], ["Cl", "8f", 0.0558, 0.4338, 0.1843], ["Cl", "8f", 0.0565, 0.019, 0.6927], ["Cl", "8f", 0.1742, 0.4371, 0.9232], ["Cl", "8f", 0.1838, 0.0404, 0.0366], ["Cl", "8f", 0.2497, 0.1196, 0.8202]]}}, "notes_on_the_results": {"notes": ["The lowest orders that were compared lie within 1 meV per magnetic atom of each other, so in this method the crystal would order only below about 10 K, if at all, unless other pairs of spins couple more strongly.", "The RbCl in the mixture lies 5 meV per atom below its usual form, which is in space group Fm-3m (COD 9009736).", "Another structure of this formula, one from Alexandria in space group P2_1/c, lies 32 meV per atom above the crystal.", "The magnetic order is undecided, since the lowest states are too close to rank with confidence.", "The gap depends on the order: in r²SCAN+U+rVV10 and on the same k-points, another state, with opposed spins and no net moment, has a gap that is 0.08 eV wider.", "Occupations of the d shells' natural orbitals, out of 1 for each spin, with U = 1.4 eV on Ti: Ti1, majority 0.99, 0.27, 0.22, 0.10 × 2 and minority 0.23, 0.21, 0.09, 0.08, 0.06; Ti2, majority 0.99, 0.28, 0.21, 0.11 × 2 and minority 0.24, 0.21, 0.09 × 2, 0.06.", "The electrons with a U may settle in several states, and this is the lowest that a search found in this cell.", "The band gap is indirect, from Γ to the zone-boundary point k = (0.5, 0.5, −0.5). Both edges of the gap belong to the majority spin. The least direct gap within one spin lies at Γ. Here k is in the reciprocal axes of the conventional cell."]}, "run_times": {"relaxation_and_ground_state": ["The learned potential PET-MAD, first guess at the structure, which DFT may not use (40 atoms): 15 s on 4 vCPUs (AMD EPYC).", "r²SCAN+U+rVV10 single point, 21 runs: from 13 s (40 atoms, 9 k-points, light settings) to 3.4 min (40 atoms, 36 k-points, spin-polarised) on 16 vCPUs (AMD EPYC), summing to 16 min.", "r²SCAN+U+rVV10 search for the lowest filling of the orbitals, 2 runs (40 atoms, 4 k-points, spin-polarised, light settings): 49 s to 13 min each on 16 vCPUs (AMD EPYC).", "r²SCAN+U+rVV10 relaxation (40 atoms, 9 k-points, spin-polarised, 5 steps): 42 s on 16 vCPUs (AMD EPYC).", "r²SCAN+U+rVV10 single point with band energies, 2 runs (40 atoms, 36 k-points, spin-polarised): 57 s (bands at 20 k-points) and 1.7 min (bands at 38 k-points) on 16 vCPUs (AMD EPYC).", "Together these used 8.9 vCPU-hours."]}}